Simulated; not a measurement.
{"formula": "FeSb2O4", "space_group": "P4_2/mbc", "property": "relaxed structure and ground state", "method": {"name": "r²SCAN+rVV10", "program": "dft", "spin_orbit_shift_from": {"band gap": "r²SCAN+rVV10+SOC", "formation energy": "r²SCAN+rVV10+SOC"}, "in_general": "The crystal is relaxed with density functional theory in a plane-wave PAW code, using r²SCAN+rVV10, with spin. That is r²SCAN, a meta-GGA functional, with the nonlocal rVV10 term for dispersion forces. DFT starts from a learned potential's guess (PET-MAD or PET-OMat) where that lies near the starting structure, and from the starting structure too where the guess goes far. A few collinear magnetic orders are tried wherever a moment survives, and the relaxation keeps the starting symmetry unless such an order lowers it. All this is at 0 K, for perfectly ordered crystals, without zero-point energy, spin–orbit coupling or a Hubbard U.", "caveats": ["The edges weren't searched for, so the gap with spin–orbit coupling may be narrower.", "The ground state's runs didn't search the filling of the open d or f shell, so a state of lower energy, perhaps with a gap, may have been missed."]}, "values": {"volume_Å3_per_atom": 15.36, "density_g_per_cm3": 5.61, "formation_energy_eV_per_atom": -1.416, "cohesive_energy_eV_per_atom": 4.55, "band_gap_eV": 0.08, "least_direct_gap_eV": 0.08, "formation_energy_with_spin_orbit_eV_per_atom": -1.407, "band_gap_with_spin_orbit_eV": 0.08, "magnetic_order": "antiferromagnetic", "net_spin_moment_μB_per_formula_unit": 0.0, "largest_atomic_spin_moment_μB": 3.41}, "structure": {"cell": {"a": 8.578, "c": 5.847}, "sites": [["Fe", "4d", 0, 0.5, 0.25], ["Sb", "8h", 0.1639, 0.1733, 0], ["O", "8g", 0.1772, 0.6772, 0.25], ["O", "8h", 0.1407, 0.3997, 0]], "relaxed_in": "r²SCAN+rVV10", "starting_structure": "a measured one from the Crystallography Open Database", "before_relaxation": {"space_group": "P4_2/mbc", "cell": {"a": 8.59, "c": 5.913}, "sites": [["Fe", "4d", 0, 0.5, 0.25], ["Sb", "8h", 0.1659, 0.1764, 0], ["O", "8g", 0.1794, 0.6794, 0.25], ["O", "8h", 0.1412, 0.3982, 0]]}}, "measured": ["Measured at an unlisted temperature: a = 8.590 Å and c = 5.913 Å (Tschermaks Mineralogische und Petrographische Mitteilungen 22, 236, 1975; COD 9009583). The relaxed volume is 1.4% smaller. In the measured cell, the relaxed fractional coordinates put every atom within 0.04 Å of its measured place."], "notes_on_the_results": {"notes": ["Relaxed FeSb₂O₄: space group P4_2/mbc, 28 atoms in the primitive cell, 15.36 Å³ per atom, 5.61 g/cm³", "Neighbours: Fe has 6 O (4 at 2.08 and 2 at 2.15 Å) [FeO₆ octahedron, angles 83 to 97°]. Sb has 3 O (1 at 1.95 and 2 at 2.00 Å) [SbO₃ trigonal pyramid]. O1 has 2 Sb at 2.00 Å and 1 Fe at 2.15 Å. O2 has 1 Sb at 1.95 Å and 2 Fe at 2.08 Å. The shortest Fe–Fe distance is 2.92 Å, Fe–Sb 3.46 Å and Sb–Sb 3.53 Å.", "Formation energy: −1.416 eV per atom, from ferromagnetic bcc Fe (space group Im-3m), rhombohedral Sb (space group R-3m) and O₂ molecules.", "Magnetism: antiferromagnetic, with no net moment. Spins are opposed in all of the Fe–Fe pairs at 2.92 Å. The spins form alternating (001) layers, 2.9 Å apart. The moments within atomic spheres, whose radii are about 0.4 of each atom's shortest bond and so grow with it, are Fe ±3.41 μB.", "This is the lowest state found from 11 collinear starts. On the structure relaxed from parallel spins, rougher runs with fewer k-points give the states these energies in meV per Fe, by the share of Fe–Fe pairs that are opposed: this order (all at 2.93 Å, none at 5.86 Å and none at 6.04 Å), −11.1; all at 2.93 Å, none at 5.86 Å and half at 6.04 Å, −8.3; all at 2.93 Å, none at 5.86 Å and all at 6.04 Å, −6.7; half at 2.93 Å, all at 5.86 Å and all at 6.04 Å, −4.7; parallel, 0. With each relaxed and with the full k-points, this state lies 14.4 meV per Fe below parallel spins. The list leaves out further states, from −3.6 up.", "Band gap (r²SCAN+rVV10): 0.08 eV, direct, at Γ.", "Band gap in r²SCAN+rVV10, with spin–orbit coupling: 0.08 eV, against 0.08 eV without it. The edges weren't searched for, so the gap with it may be narrower. The gaps alone don't show whether the coupling has inverted the bands.", "Spin moments in μB with the coupling (and without it, on the same k-mesh), given without their signs, and started from the ground state's own along c: Fe 3.41 (3.41). Orbital moments aren't counted.", "In r²SCAN+rVV10 the coupling raises the formation energy by 0.009 eV per atom, to −1.407."]}, "run_times": {"this_calculation": ["The learned potential PET-OMat, first guess at the structure, which DFT may not use (28 atoms): 13 s on 4 vCPUs (AMD EPYC).", "r²SCAN+rVV10 single point, 2 runs (28 atoms): 11 s (54 k-points, light settings) and 43 s (24 k-points, spin-polarised) on 4 vCPUs (AMD EPYC).", "r²SCAN+rVV10 single point, 8 runs (spin-polarised): from 17 s (28 atoms, 54 k-points, light settings) to 66 s (56 atoms, 36 k-points, light settings) on 16 vCPUs, summing to 5.0 min.", "r²SCAN+rVV10 relaxation (28 atoms, 90 k-points, spin-polarised, 6 steps): 15 min on 16 vCPUs (AMD EPYC).", "r²SCAN+rVV10 single point, 9 runs (spin-polarised): from 84 s (28 atoms, 192 k-points) to 29 min (56 atoms, 24 k-points, light settings) on 16 vCPUs, summing to 50 min.", "r²SCAN+rVV10 relaxation, 2 runs (28 atoms, 90 k-points, spin-polarised, 6 steps): 54 to 70 s each on 16 vCPUs (AMD EPYC).", "r²SCAN+rVV10 single point with band energies, 2 runs (28 atoms, 192 k-points, spin-polarised): 72 s (bands at 4 k-points) and 2.5 min (bands at 77 k-points) on 16 vCPUs (Intel Xeon).", "r²SCAN+rVV10+SOC single point with band energies (28 atoms, 72 k-points, bands at 10 k-points): 9.3 min on 16 vCPUs (Intel Xeon).", "Together these used 23 vCPU-hours."]}}